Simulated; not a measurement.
{"formula": "Cs2NaRh3F12", "space_group": "R-3m", "property": "orbital make-up of the electronic states", "method": {"name": "r²SCAN, with Löwdin's projections of the states", "program": "our DFT code", "known_error": "In our tests on 61 crystals, our DFT code and VASP agreed within 0.05 eV on a centre and 1 point on a share nine times in ten, but another choice of orbitals often changes a share by 10 to 60% of itself, and typically moves a centre by 0.1 eV, or by 0.3 for an early metal's d and 0.7 for a metal's p."}, "notes": ["Our DFT code projects the states on free atoms' orbitals, made orthogonal by Löwdin's method, and our own script averages over energy, so counts and shares are approximate.", "A shell's centre is the mean energy of the middle 80% of its filled states, over all its element's atoms, and its marks are the means around their 10% and 90% points. Its count includes its share of the bonds, so a formally empty shell has one too.", "What a shell has below the lowest energy that is counted, as in the 2s bands of N, O and F, is left out, so its count can be short.", "Energies are from the valence-band top, and states are counted down to −12 eV, or −17 for Cs 5p. A shell may have gaps between its marks, so its centre is a mean and needn't be a level. Weight in a distant band can pull a mark far out, and the centre too.", "The shares of the highest filled and the lowest empty state are means over any states that are degenerate with them. Those within 0.3 eV can differ, since a flatter band nearby can outweigh that state.", "The rest of the states lies in shells that aren't named, such as most elements' outer s, or in no orbital, as between the atoms. Most metals' empty p shells aren't projected on, so their neighbours' counts and shares take in part of that weight.", "The empty d shell of Cs isn't projected on, so the other atoms' shares take in part of that weight.", "These states are calculated without spin–orbit coupling, which would split Cs 5p.", "The remaining notes are on the crystal's structure and ground state.", "In our tests on compounds of Rh, Ir, Pd, Pt or Au with oxygen or a halogen, the gap in r²SCAN was typically 30 to 50% narrower than HSE06's, which may itself be too wide."], "structure": {"cell": {"a": 7.354, "c": 18.981}, "sites": [["Cs", "6c", 0, 0, 0.3726], ["Na", "3a", 0, 0, 0], ["Rh", "9d", 0.5, 0, 0.5], ["F", "18h", 0.137, 0.863, 0.1825], ["F", "18h", 0.1483, 0.8517, 0.936]], "relaxed_in": "r²SCAN", "starting_structure": "a calculated one from the Alexandria database"}, "values": {"filled_shells": {"Cs 5p": {"electrons_per_atom": 6.0, "centre_eV": -6.84, "lower_mark_eV": -7.1, "upper_mark_eV": -5.9}, "Rh 4d": {"electrons_per_atom": 7.0, "centre_eV": -2.1, "lower_mark_eV": -6.6, "upper_mark_eV": -0.1}, "F 2p": {"electrons_per_atom": 5.6, "centre_eV": -4.36, "lower_mark_eV": -6.8, "upper_mark_eV": -2.2}}, "shares_within_0.3_eV_of_the_valence_band_top_percent": {"Rh 4d": 70, "F 2p": 28, "the rest": 2}, "shares_within_0.3_eV_of_the_conduction_band_bottom_percent": {"Rh 4d": 72, "F 2p": 21, "the rest": 7}, "shares_of_the_highest_filled_state_percent": {"Rh 4d": 69, "F 2p": 29, "the rest": 2}, "shares_of_the_lowest_empty_state_percent": {"Rh 4d": 73, "F 2p": 20, "the rest": 7}}, "ground_state": {"method": "r²SCAN", "program": "our DFT code", "energy_above_hull_meV_per_atom": 8, "magnetic_order": "none"}, "notes_on_the_results": {"notes": ["The highest energy at which Cs 5p holds most of the states is −6.65 eV, with no empty range between that and the next filled states.", "The remaining notes are on the crystal's structure and ground state.", "The crystal lies 8 meV per atom above another structure of this formula, one built by analogy with a form of Cs₂NaCr₃F₁₂, in space group P2_1/m."]}, "run_times": {"this_property": ["Our DFT code, r²SCAN single point with density of states (18 atoms, 4×4×4 k-mesh, 9×9×9 k-mesh for the density of states): 15 s on 16 vCPUs (AMD EPYC)."]}}